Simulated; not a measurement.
{"formula": "BaSeO3", "space_group": "P2_1/c", "property": "relaxed structure and formation energy", "method": {"name": "r²SCAN", "program": "dft", "known_error": "On oxides and halides in our tests, it missed measured formation enthalpies by 0.07 eV per atom and volumes by 1% on average. Its competing phases and elements may have used any of our builds. Put on one zero, their energies agreed within 0.13 meV per atom in nine of ten, but about one magnetic run in fifty ended in another state."}, "notes": ["The hull is built from a list of measured and predicted phases of these elements, in the same method. Most of those were relaxed by a learned potential and then loosely by DFT, which in a few left the potential's cell as it was.", "A label such as O1 counts that element's sites, in the structure's order.", "The formation energy is relative to bcc Ba, trigonal Se and O₂ molecules.", "The gap in r²SCAN is typically 20 to 30% too narrow, by our tests."], "structure": {"cell": {"a": 6.989, "b": 7.444, "c": 8.956, "beta": 128.08}, "sites": [["Ba", "4e", 0.1488, 0.146, 0.3723], ["Se", "4e", 0.3501, 0.6696, 0.6099], ["O", "4e", 0.1092, 0.6834, 0.9907], ["O", "4e", 0.2275, 0.0093, 0.9633], ["O", "4e", 0.3667, 0.6092, 0.8002]], "relaxed_in": "r²SCAN", "before_relaxation": {"source": "a calculated one from the Alexandria database", "space_group": "P2_1/c", "cell": {"a": 7.218, "b": 7.563, "c": 8.919, "beta": 126.72}, "sites": [["Ba", "4e", 0.1591, 0.1378, 0.3805], ["Se", "4e", 0.34, 0.6626, 0.5928], ["O", "4e", 0.103, 0.6941, 0.988], ["O", "4e", 0.217, 0.0135, 0.9415], ["O", "4e", 0.3819, 0.5914, 0.7945]]}}, "values": {"formation_energy_eV_per_atom": -2.025, "energy_above_hull_meV_per_atom": 40, "cohesive_energy_eV_per_atom": 4.64, "band_gap_eV": 4.63, "gap_is_direct": false, "least_direct_gap_eV": 4.64, "density_g_per_cm3": 4.79, "volume_Å3_per_atom": 18.34, "magnetic_order": "none", "dimensions_of_bonding": 3, "is_polar": false, "nearest_neighbours_Å": {"Se–O": 1.69, "Ba–O": 2.65}, "neighbours": {"Ba": "7 O at 2.65 to 2.86 Å and 3 Se (1 at 3.50, 1 at 3.67 and 1 at 3.71 Å) [1 more O at 3.44 Å]", "Se": "3 O (1 at 1.69, 1 at 1.70 and 1 at 1.72 Å) and 3 Ba (1 at 3.50, 1 at 3.67 and 1 at 3.71 Å)", "O1": "1 Se at 1.72 Å and 3 Ba (2 at 2.75 and 1 at 2.86 Å)", "O2": "1 Se at 1.69 Å and 2 Ba at 2.65 and 2.75 Å", "O3": "1 Se at 1.70 Å and 2 Ba at 2.75 and 2.81 Å"}, "lowest_mixture_of_other_formulas": [{"formula": "BaSeO4", "space_group": "Pnma", "share_of_atoms": 0.9, "formation_energy_eV_per_atom": -1.875, "structure_is_from": "the Materials Project"}, {"formula": "BaSe", "space_group": "Fm-3m", "share_of_atoms": 0.1, "formation_energy_eV_per_atom": -2.389, "structure_is_from": "the Materials Project"}], "energy_above_that_mixture_meV_per_atom": -99}, "measured": ["Measured on BaSeO3 (P21/m): formation enthalpy -1036.7 kJ/mol (powder, 298 K, solution calorimetry).", "Measured on BaSeO3 (P21/m): formation enthalpy -1041 kJ/mol."], "notes_on_the_results": {"notes": ["DFT reaches this structure both by itself and after a learned potential has taken the relaxation's first steps. No distortion of lower symmetry was looked for, except any that an order of spins or orbitals brings, so the crystal may be unstable against one.", "Through its 7 O, Ba shares edges with 4 Ba and 1 Se, and corners with 2 Ba and 5 Se. Through its 3 O, Se shares an edge with 1 Ba, and corners with 5 Ba.", "The crystal lies 40 meV per atom above another structure of this formula, one from the Materials Project in space group P2_1/m. That structure has a formation energy of −2.066 eV per atom and 17.5 Å³ per atom, and is listed with 10 atoms in its primitive cell. On its own mesh of k-points, that structure's gap is 4.4 eV in r²SCAN. The Materials Project or the COD lists a sample in that space group.", "The relaxed crystal is itself among the listed phases, one built by analogy with a form of CaSeO₃.", "No moments survive from a start with parallel spins.", "The band gap is indirect, from a point near k = (0.5, 0, −0.33) to the zone-boundary point k = (0.5, 0, 0). At their nearest, the two edges' k-points lie 0.30 Å⁻¹ apart. The least direct gap lies at the zone-boundary point k = (0.5, 0, 0). Here k is in the reciprocal axes of the conventional cell."]}, "run_times": {"relaxation_and_ground_state": ["The learned potential PET-MAD, first guess at the structure, which DFT may not use (20 atoms): 12 s on 4 vCPUs (Intel Xeon).", "r²SCAN single point, 2 runs (20 atoms, spin-polarised): 20 s (24 k-points) and 23 s (30 k-points) on 4 vCPUs (AMD EPYC).", "r²SCAN single point (20 atoms, 120 k-points): 8 s on 16 vCPUs (AMD EPYC).", "r²SCAN relaxation, 2 runs (20 atoms, 6 steps): 7 s (16 k-points) and 11 s (30 k-points) on 16 vCPUs (AMD EPYC).", "r²SCAN single point with band energies (20 atoms, 30 k-points, bands at 74 k-points): 15 s on 16 vCPUs (AMD EPYC).", "r²SCAN single point with band energies (20 atoms, 30 k-points, bands at 15 k-points): 18 s on 4 vCPUs (AMD EPYC).", "Together these used 16 vCPU-minutes."]}}